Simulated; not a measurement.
{"formula": "Li11Nb12O36", "space_group": "P1", "property": "magnetic ground state among collinear orders", "method": {"name": "r²SCAN", "program": "dft", "known_error": "On insulators without a U in our tests, it told rightly whether a magnet has a net moment or is an antiferromagnet in 124 of 135, missed measured ordered moments by 0.4 μB on average, and gave an order to 9 of 22 that really have none. Its competing phases and elements may have used one too. Put on one zero, their energies agreed within 0.13 meV per atom in nine of ten, but about one magnetic run in fifty ended in another state."}, "notes": ["The moments are spins alone, and a site's is that within a sphere whose radius is about 0.4 of its atom's shortest bond.", "A label such as O11 counts that element's sites, in the structure's order.", "Where the moments lie on non-metals, the gap in r²SCAN can be far narrower than a hybrid functional's."], "caution": "Some of these results are doubtful; see the notes after them.", "structure": {"cell": {"a": 5.169, "b": 5.494, "c": 25.488, "alpha": 86.64, "beta": 90.07, "gamma": 62.09}, "sites": [["Li", "1a", 0, 0, 0], ["Li", "1a", -0.0077, 0.005, 0.5006], ["Li", "1a", -0.0035, 1.002, 0.7509], ["Li", "1a", 0.1273, 0.7815, 0.2389], ["Li", "1a", 0.3279, 0.3345, 0.8339], ["Li", "1a", 0.3283, 0.3373, 0.5845], ["Li", "1a", 0.3366, 0.3385, 0.0834], ["Li", "1a", 0.3289, 0.3378, 0.3347], ["Li", "1a", 0.6601, 0.6698, 0.6676], ["Li", "1a", 0.6654, 0.667, 0.9177], ["Li", "1a", 0.6614, 0.6739, 0.4191], ["Nb", "1a", 0.0679, 0.9153, 0.1189], ["Nb", "1a", 0.0391, 0.9147, 0.8707], ["Nb", "1a", 0.0379, 0.9179, 0.6211], ["Nb", "1a", 0.0353, 0.9205, 0.3705], ["Nb", "1a", 0.3695, 0.2504, 0.7042], ["Nb", "1a", 0.3803, 0.247, 0.9535], ["Nb", "1a", 0.3698, 0.2531, 0.4547], ["Nb", "1a", 0.441, 0.2099, 0.2034], ["Nb", "1a", 0.7114, 0.5777, 0.2905], ["Nb", "1a", 0.7245, 0.5789, 0.0382], ["Nb", "1a", 0.7064, 0.5826, 0.7875], ["Nb", "1a", 0.7011, 0.5855, 0.5378], ["O", "1a", 0.1038, 0.5398, 0.4077], ["O", "1a", 0.1074, 0.5306, 0.9065], ["O", "1a", 0.1478, 0.3149, 0.0137], ["O", "1a", 0.1419, 0.3235, 0.5143], ["O", "1a", 0.1962, -0.0075, 0.4305], ["O", "1a", 0.1977, -0.0152, 0.9304], ["O", "1a", 0.2908, 0.0797, 0.1381], ["O", "1a", 0.2815, 0.0712, 0.6385], ["O", "1a", 0.3061, 0.74, 0.5552], ["O", "1a", 0.321, 0.7363, 0.0573], ["O", "1a", 0.3262, 0.5366, 0.1617], ["O", "1a", 0.3548, 0.5339, 0.6568], ["O", "1a", 0.4491, 0.8699, 0.2427], ["O", "1a", 0.4384, 0.866, 0.7401], ["O", "1a", 0.4804, 0.6593, 0.3495], ["O", "1a", 0.4769, 0.6535, 0.8472], ["O", "1a", 0.5302, 0.3202, 0.7639], ["O", "1a", 0.5159, 0.3462, 0.2652], ["O", "1a", 0.6152, 0.405, 0.4723], ["O", "1a", 0.6174, 0.4018, 0.9716], ["O", "1a", 0.6419, 0.0695, 0.888], ["O", "1a", 0.6421, 0.0775, 0.3884], ["O", "1a", 0.6928, 0.8642, 0.9889], ["O", "1a", 0.6875, 0.8683, 0.4902], ["O", "1a", 0.7774, 0.2013, 0.0748], ["O", "1a", 0.77, 0.2019, 0.5738], ["O", "1a", 0.8089, -0.0117, 0.6807], ["O", "1a", 0.8373, -0.0064, 0.1827], ["O", "1a", 0.8624, 0.6556, 0.5975], ["O", "1a", 0.8828, 0.6614, 0.0935], ["O", "1a", 0.9568, 0.7378, 0.3061], ["O", "1a", 0.9496, 0.7358, 0.8049], ["O", "1a", 0.9743, 0.4039, 0.7217], ["O", "1a", 1.0038, 0.3891, 0.2272], ["O", "1a", 1.0271, 0.2096, 0.3246], ["O", "1a", 1.023, 0.1985, 0.8232]], "relaxed_in": "r²SCAN", "starting_structure": "a calculated one from the Materials Project"}, "values": {"magnetic_order": "ferromagnetic", "kind_of_order_is_decided_in_this_method": false, "net_moment_μB_per_formula_unit": 1.0, "magnetisation_T": 0.018, "site_moments_μB": {"O11": 0.07, "O13": 0.05, "O34": 0.75, "O35": 0.07}, "list_of_orders": [{"order": "spins opposed in none of the O34–O34 pairs at 5.17 Å, none at 5.50 Å and all at 25.49 Å", "energy_meV_per_magnetic_atom": 0.0}, {"order": "parallel spins", "energy_meV_per_magnetic_atom": 0}, {"order": "spins opposed in all of the O34–O34 pairs at 5.17 Å, half at 5.50 Å and all at 25.49 Å", "energy_meV_per_magnetic_atom": 0.3}, {"order": "spins opposed in all of the O34–O34 pairs at 5.17 Å, half at 5.50 Å and none at 25.49 Å", "energy_meV_per_magnetic_atom": 0.3}]}, "ground_state": {"method": "r²SCAN", "program": "dft", "energy_above_hull_meV_per_atom": 29}, "notes_on_the_results": {"notes": ["By their coarse meshes of k-points, the list's energies can be several meV off.", "The crystal's relaxation moved far from the starting structure.", "The magnetic order is undecided, since the lowest states are too close to rank with confidence. One of them has opposed spins and no net moment, and the values are for another.", "This is the lowest state found from nine collinear starts. The list's distances and energies, per magnetic atom, are from rougher runs with fewer k-points, on the structure relaxed from parallel spins. With the full k-points, and relaxed only where that promised a gain, the best other state lies within 0.1 meV per magnetic atom of it. In the rougher runs, an opposed order at +1.3 meV per magnetic atom has a gap in r²SCAN that is 0.27 eV wider than parallel spins'. The list leaves out further states, from +1.2 up. The atoms that count as magnetic here are 3% of the O."]}}